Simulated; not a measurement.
{"material": "amorphous SiO₂/largely crystalline HfO₂ with an oxide layer of 75% Gd and 25% Be", "family": "dipole layers between amorphous silica and largely crystalline hafnia", "design": {"dopant": "Be", "codopant": "Gd", "share": 75}, "added_cations_1e14_per_cm2": {"Be": 1.81, "Gd": 5.44}, "method": "Learned potentials made this structure. NEP89 quenched the two films, and PET-MAD relaxed them, and then, with every mass set to 25 u, melted the middle of the stack at 5000 K, held it at 3200 K for 4.5 ps, cooled it to 1400 K in 9 ps and then to 100 K, and relaxed it. r²SCAN in VASP at 420 eV (PAW, Γ point, dipole correction) then relaxed it for up to 12 steps, towards 0.12 eV/Å. Atoms tagged 0 stayed where the potentials put them, and those tagged 2 moved as one body. A threshold shift is the vacuum step of a blank, which is the same stack with a layer of HfO₂, less this stack's. The learned potential is poor for open 4f shells, so it melted Y in place of Gd, and only the DFT relaxation tells the two apart. There Gd is trivalent, with its 4f electrons held in the core, so their levels are left out of the gap. Our DFT code has no PAW file of Eu, Gd or Yb with 4f in the core, so VASP calculated these cells. The undoped ones are our DFT code's.", "check_against_measurements": "This method missed its check: for six elements, differences between mean shifts were 0.32 V off, where 0.25 was allowed and predicting no change gives 0.44. That supports a large change's direction, and not its size. The other quantities are unchecked. No measured shift was compared for Be. Measured with Gd alone, in other stacks: about −0.35 V from a cap of unknown dose, though +0.11 V without the gate's silicon overlayer (Caraveo-Frescas et al., Applied Physics Letters, 2012).", "limits": "There is no silicon channel, gate metal or fixed charge, and the layer was put at the interface by hand. The potentials have no explicit long-range electrostatics. PET-MAD's energies favour large dipoles more than r²SCAN's do, so it probably exaggerates differences between layers. The slab's free faces can set its gap. The melt's height is fixed by an assumed volume for each oxide, which the added thickness mostly repeats.", "note": "This is one small glass. Its step scatters from glass to glass by 0.6 to 1.2 V, depending on the layer, so only the mean of many is a prediction. A state's shares are of its weight inside VASP's PAW spheres, and another division would give other shares.", "zero_of_the_shifts": "The blank only adds HfO₂ to HfO₂, which should shift nothing, yet its vacuum step lies 0.26 ± 0.05 V from that of the stack with no layer, for an unknown cause. So the zero of these shifts is unsure by about that much, and those from the blank were mostly more negative than the measured ones.", "threshold_shift_of_all_cells_V": {"mean": -0.339, "standard_error": 0.062, "cells": 125, "mean_from_the_stack_with_no_layer": -0.072}, "r2SCAN": {"vacuum_step_hafnia_less_silica_eV": -1.449, "slab_gap_eV": 4.282, "highest_filled_state_shares": {"Si": 0.01, "O": 0.92, "Hf": 0.01, "Gd": 0.07, "Be": 0.0}, "lowest_empty_state_shares": {"Si": 0.0, "O": 0.16, "Hf": 0.78, "Gd": 0.06, "Be": 0.0}, "threshold_shift_V": -0.634, "largest_force_left_eV_per_angstrom": 0.346, "dopants": {"Be": {"effective_coordination_number": 3.39, "oxygen_bond_angstrom": 1.571, "share_of_its_oxygens_on_Si": 0.43, "share_of_its_oxygens_on_Hf": 0.57}, "Gd": {"effective_coordination_number": 5.11, "oxygen_bond_angstrom": 2.302, "share_of_its_oxygens_on_Si": 0.58, "share_of_its_oxygens_on_Hf": 0.46}}, "Si_O_Si_bridges": 41, "oxygens_on_one_Si": 14, "O_O_bonds": 0}, "structure_from_the_learned_potentials": {"cell_angstrom": [10.5, 10.5, 28.0], "elements": "Si Si Si O O Si O Si O O O O O Si O Si O Si O O O Si O O Si O O O O O Si Si Si O Si Si O Si O O O O Si O Si O O O O O Si Si O O O Si Si O O O Si O O Si O O O O O O O O Hf O O O Hf O O O O O O O O O O O Hf Hf O O O O Hf O Hf Hf Hf Hf Hf O O O O Hf O Hf O Hf Hf O O O O Hf O O Hf O Hf Hf Hf O O Hf Hf O Hf Hf O O O O Hf O O O O O O O O O Gd O Gd O O O Gd Gd O O O Gd Be O O O Be O Gd", "tags": "1000001001111010101000100000111111001100000110100011111111101111011010001222122122122221111112211121212112121222112111222112211122122121112212211111111111111111111", "positions_angstrom": [[6.534, 10.361, 11.384], [4.351, 6.326, 8.603], [2.448, 8.462, 7.754], [2.838, 4.144, 5.914], [7.627, 9.33, 5.056], [5.653, 1.527, 7.503], [4.962, 0.948, 8.832], [7.677, 0.293, 5.75], [6.146, 0.677, 6.184], [2.828, 1.067, 15.358], [6.684, 6.279, 12.09], [4.052, 6.387, 10.202], [3.158, 8.054, 12.86], [7.079, 5.138, 5.856], [9.064, 8.539, 12.814], [1.261, 4.443, 6.164], [2.378, 4.292, 10.214], [0.442, 7.311, 6.104], [5.293, 9.613, 10.463], [1.574, 8.473, 6.37], [0.241, 3.421, 5.362], [9.214, 2.897, 5.679], [4.045, 4.821, 15.206], [8.537, 1.519, 5.02], [8.112, 7.9, 5.686], [5.745, 7.101, 8.444], [7.882, 7.853, 7.307], [10.353, 6.924, 7.555], [10.211, 3.75, 9.93], [7.234, 2.984, 13.545], [0.176, 7.417, 9.101], [9.398, 9.169, 11.338], [7.822, 5.563, 11.229], [0.648, 6.102, 9.86], [7.291, 6.694, 8.296], [4.309, 4.074, 6.592], [6.498, 1.483, 11.413], [7.432, 2.716, 11.972], [3.362, 9.729, 8.102], [4.557, 2.524, 6.905], [8.149, 4.062, 5.295], [8.451, 0.153, 7.168], [8.473, 1.536, 8.037], [9.644, 8.19, 10.075], [4.081, 10.29, 9.477], [7.405, 5.312, 7.448], [1.406, 8.459, 8.985], [3.285, 7.091, 7.668], [7.002, 2.208, 8.106], [9.685, 7.836, 5.252], [2.47, 7.658, 14.223], [9.965, 2.298, 10.533], [7.909, 6.301, 9.738], [10.038, 6.216, 17.402], [9.063, 2.267, 11.923], [2.131, 1.842, 14.102], [1.62, 0.439, 11.436], [9.166, 1.357, 9.479], [2.323, 0.809, 12.85], [4.376, 4.826, 8.027], [3.1, 4.842, 13.876], [9.198, 5.611, 12.09], [1.907, 6.027, 14.102], [1.021, 4.583, 9.421], [0.984, 4.418, 7.783], [2.858, 0.004, 10.493], [3.403, 7.887, 15.493], [9.368, 2.627, 7.277], [3.823, 5.249, 12.496], [7.318, 6.586, 5.122], [1.026, 5.926, 5.526], [5.529, 4.662, 5.667], [1.014, 9.761, 18.898], [3.486, 6.24, 21.158], [5.973, 0.994, 22.917], [3.486, 9.74, 21.159], [6.175, 2.676, 18.79], [6.015, 6.241, 20.96], [0.768, 6.236, 20.981], [0.545, 1.741, 14.432], [5.972, 4.492, 22.914], [3.173, 0.986, 22.978], [4.846, 2.729, 17.284], [8.413, 7.988, 22.98], [0.727, 4.487, 22.937], [5.973, 7.997, 22.91], [8.742, 2.733, 21.166], [7.626, 2.712, 17.14], [6.127, 9.716, 18.79], [3.528, 8.017, 17.472], [4.852, 7.956, 19.23], [10.111, 4.425, 19.295], [2.415, 6.197, 17.344], [6.015, 9.747, 20.956], [2.024, 6.237, 22.561], [10.12, 9.71, 17.36], [1.042, 6.231, 18.856], [8.85, 4.316, 17.698], [9.86, 0.985, 21.46], [8.759, 0.935, 17.541], [7.266, 9.738, 22.545], [2.12, 8.021, 19.028], [0.769, 9.738, 20.98], [1.017, 8.39, 14.384], [2.344, 2.86, 17.267], [2.024, 2.736, 22.56], [7.355, 4.435, 19.049], [9.857, 4.485, 21.463], [7.368, 7.937, 19.071], [7.265, 6.238, 22.547], [2.024, 9.738, 22.561], [8.742, 9.736, 21.164], [10.108, 8.016, 19.314], [2.155, 1.001, 18.981], [6.017, 2.736, 20.958], [1.013, 2.737, 18.835], [10.098, 2.655, 17.297], [7.327, 0.934, 18.968], [7.265, 2.734, 22.546], [3.173, 7.987, 22.977], [4.604, 4.49, 21.441], [3.549, 4.492, 17.569], [6.238, 6.211, 18.854], [0.77, 2.732, 20.978], [3.488, 2.739, 21.162], [8.83, 8.048, 17.712], [3.51, 1.061, 17.412], [4.753, 9.797, 17.315], [4.603, 7.991, 21.439], [4.605, 0.99, 21.44], [2.439, 3.372, 13.753], [0.728, 7.989, 22.938], [8.411, 4.484, 22.978], [8.886, 0.603, 15.443], [9.858, 7.988, 21.463], [4.828, 4.503, 19.244], [10.088, 0.961, 19.268], [7.537, 9.598, 17.162], [0.729, 0.989, 22.937], [8.415, 0.984, 22.979], [9.011, 4.794, 15.432], [8.743, 6.237, 21.168], [3.172, 4.489, 22.975], [4.832, 1.004, 19.253], [6.086, 5.7, 15.305], [5.005, 6.214, 17.247], [0.74, 10.229, 15.46], [7.334, 3.993, 10.993], [0.947, 1.758, 10.824], [8.029, 9.945, 10.9], [9.07, 2.664, 14.634], [7.526, 9.136, 14.56], [0.344, 9.927, 11.579], [6.263, 9.652, 12.801], [6.129, 7.538, 14.478], [5.086, 7.633, 12.125], [8.997, 6.183, 16.097], [8.973, 7.614, 15.483], [2.128, 4.488, 19.131], [2.197, 9.758, 17.164], [3.347, 5.202, 10.974], [7.619, 6.135, 17.115], [10.079, 6.742, 13.617]]}, "structure_after_r2SCAN": {"cell_angstrom": [10.5, 10.5, 28.0], "elements": "Si Si Si O O Si O Si O O O O O Si O Si O Si O O O Si O O Si O O O O O Si Si Si O Si Si O Si O O O O Si O Si O O O O O Si Si O O O Si Si O O O Si O O Si O O O O O O O O Hf O O O Hf O O O O O O O O O O O Hf Hf O O O O Hf O Hf Hf Hf Hf Hf O O O O Hf O Hf O Hf Hf O O O O Hf O O Hf O Hf Hf Hf O O Hf Hf O Hf Hf O O O O Hf O O O O O O O O O Gd O Gd O O O Gd Gd O O O Gd Be O O O Be O Gd", "tags": "1000001001111010101000100000111111001100000110100011111111101111011010001222122122122221111112211121212112121222112111222112211122122121112212211111111111111111111", "positions_angstrom": [[6.336, 10.283, 11.296], [4.351, 6.326, 8.603], [2.448, 8.462, 7.754], [2.838, 4.144, 5.914], [7.627, 9.33, 5.056], [5.653, 1.527, 7.503], [4.938, 0.973, 8.832], [7.677, 0.293, 5.75], [6.146, 0.677, 6.184], [2.531, 0.767, 15.139], [6.518, 5.984, 12.193], [4.044, 6.275, 10.192], [2.869, 7.741, 12.483], [7.079, 5.138, 5.856], [8.84, 8.288, 12.592], [1.261, 4.443, 6.164], [2.294, 4.22, 10.21], [0.442, 7.311, 6.104], [5.07, 9.585, 10.416], [1.574, 8.473, 6.37], [0.241, 3.421, 5.362], [9.214, 2.897, 5.679], [3.669, 4.42, 15.023], [8.537, 1.519, 5.02], [8.112, 7.9, 5.686], [5.745, 7.101, 8.444], [7.882, 7.853, 7.307], [10.353, 6.924, 7.555], [10.127, 3.704, 9.882], [6.838, 3.124, 13.359], [0.171, 7.392, 9.083], [9.186, 9.036, 11.188], [7.585, 5.385, 11.141], [0.581, 6.073, 9.874], [7.291, 6.694, 8.296], [4.309, 4.074, 6.592], [6.268, 1.394, 11.352], [7.107, 2.707, 11.825], [3.362, 9.729, 8.102], [4.557, 2.524, 6.905], [8.149, 4.062, 5.295], [8.451, 0.153, 7.168], [8.473, 1.536, 8.037], [9.498, 8.154, 9.87], [3.963, 10.373, 9.445], [7.405, 5.312, 7.448], [1.418, 8.419, 9.004], [3.285, 7.091, 7.668], [7.002, 2.208, 8.106], [9.685, 7.836, 5.252], [2.168, 7.328, 13.835], [9.802, 2.305, 10.569], [7.747, 6.304, 9.79], [9.565, 5.887, 17.124], [8.759, 2.285, 11.871], [1.876, 1.537, 13.881], [1.396, 0.334, 11.314], [9.122, 1.31, 9.488], [2.132, 0.384, 12.748], [4.376, 4.826, 8.027], [2.824, 4.501, 13.643], [9.005, 5.26, 11.868], [1.632, 5.682, 13.749], [0.948, 4.548, 9.417], [0.984, 4.418, 7.783], [2.639, 0.188, 10.29], [3.035, 7.551, 15.139], [9.368, 2.627, 7.277], [3.791, 4.978, 12.443], [7.318, 6.586, 5.122], [1.026, 5.926, 5.526], [5.529, 4.662, 5.667], [0.58, 9.388, 18.521], [2.996, 5.87, 20.756], [5.483, 0.624, 22.516], [2.996, 9.37, 20.758], [5.733, 2.327, 18.416], [5.525, 5.871, 20.559], [0.278, 5.866, 20.58], [0.272, 1.484, 14.137], [5.482, 4.122, 22.513], [2.683, 0.617, 22.576], [4.408, 2.348, 16.946], [7.923, 7.618, 22.579], [0.237, 4.117, 22.536], [5.483, 7.627, 22.509], [8.252, 2.364, 20.764], [7.197, 2.368, 16.796], [5.673, 9.357, 18.422], [3.116, 7.612, 17.111], [4.389, 7.601, 18.869], [9.641, 4.042, 18.924], [1.948, 5.837, 16.953], [5.525, 9.377, 20.555], [1.534, 5.868, 22.159], [9.689, 9.36, 16.995], [0.61, 5.872, 18.488], [8.383, 3.98, 17.358], [9.37, 0.615, 21.059], [8.331, 0.602, 17.201], [6.776, 9.369, 22.144], [1.668, 7.647, 18.645], [0.279, 9.369, 20.578], [0.716, 8.049, 13.998], [1.908, 2.511, 16.934], [1.534, 2.366, 22.159], [6.889, 4.087, 18.682], [9.367, 4.115, 21.062], [6.896, 7.571, 18.666], [6.775, 5.868, 22.146], [1.534, 9.368, 22.16], [8.252, 9.366, 20.762], [9.661, 7.689, 18.961], [1.666, 0.645, 18.623], [5.527, 2.367, 20.556], [0.562, 2.398, 18.45], [9.654, 2.329, 16.899], [6.855, 0.582, 18.585], [6.775, 2.365, 22.145], [2.683, 7.618, 22.575], [4.114, 4.12, 21.04], [3.124, 4.145, 17.18], [5.764, 5.85, 18.444], [0.28, 2.362, 20.577], [2.998, 2.369, 20.76], [8.409, 7.716, 17.393], [3.086, 0.697, 17.127], [4.311, 9.43, 16.986], [4.113, 7.622, 21.038], [4.115, 0.62, 21.039], [2.23, 3.024, 13.41], [0.238, 7.619, 22.536], [7.921, 4.115, 22.577], [8.542, 0.299, 15.107], [9.368, 7.618, 21.061], [4.369, 4.149, 18.858], [9.611, 0.614, 18.879], [7.12, 9.28, 16.818], [0.239, 0.619, 22.536], [7.925, 0.614, 22.578], [8.731, 4.545, 15.076], [8.253, 5.867, 20.767], [2.682, 4.119, 22.574], [4.372, 0.637, 18.899], [5.79, 5.267, 14.62], [4.544, 5.907, 16.884], [0.375, 9.89, 15.076], [7.021, 3.883, 10.726], [0.726, 1.771, 11.063], [7.813, 9.847, 10.787], [8.779, 2.409, 14.387], [7.199, 8.879, 14.424], [0.104, 9.846, 11.392], [6.033, 9.569, 12.697], [5.671, 7.328, 14.258], [4.931, 7.539, 12.042], [8.538, 5.861, 15.819], [8.605, 7.307, 15.242], [1.66, 4.144, 18.75], [1.77, 9.392, 16.816], [3.328, 5.073, 10.916], [7.165, 5.726, 16.705], [9.767, 6.374, 13.462]]}, "run_times": ["melt and quench of 2 cells with the learned potential PET-MAD, 64 runs (163 atoms): 2,070 to 7,181 s each on 4 vCPUs (AMD EPYC, Intel Xeon).", "r²SCAN relaxation in VASP, 127 runs (163 atoms): 736 to 7,932 s each on 16 vCPUs (AMD EPYC, Intel Xeon).", "HSE06 single point in VASP, 4 runs (163 atoms): 1,262 to 3,246 s each on 16 vCPUs (AMD EPYC)."]}